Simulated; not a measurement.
{"formula": "AlTa3Te6", "space_group": "Pnma", "property": "relaxed structure and formation energy", "method": {"name": "r²SCAN+rVV10", "program": "dft", "known_error": "On layered crystals in our tests, it missed measured formation enthalpies by 0.08 eV per atom and volumes by 1.9% on average. Its competing phases and elements may have used any of our builds. Put on one zero, their energies agreed within 0.13 meV per atom in nine of ten, but about one magnetic run in fifty ended in another state."}, "notes": ["A learned potential took the relaxation's first steps, and DFT finished it. No distortion of lower symmetry was looked for, except any that an order of spins or orbitals brings, so the crystal may be unstable against one.", "The values with spin–orbit coupling rest on a further run, with no atom moved. All the others leave it out.", "The hull is built from a list of measured and predicted phases of these elements, in the same method. Most of those were relaxed by a learned potential and then loosely by DFT, which in a few left the potential's cell as it was.", "In our tests the cohesive energies of 22 transition metals missed by 0.4 eV per atom on average, and a compound carries its elements' errors in proportion.", "The states at the Fermi level are averaged over about 0.1 eV.", "A label such as Ta1 counts that element's sites, in the structure's order.", "The formation energy is relative to fcc Al, bcc Ta and trigonal Te.", "Our list of phases has no other structure of this formula, so none was compared."], "values": {"formation_energy_eV_per_atom": -0.45, "energy_above_hull_meV_per_atom": 7, "cohesive_energy_eV_per_atom": 4.83, "band_gap_eV": 0.0, "states_at_fermi_level_per_eV_per_atom": 0.49, "unenhanced_sommerfeld_coefficient_mJ_per_K2_per_mol_of_atoms": 1.16, "density_g_per_cm3": 8.34, "volume_Å3_per_atom": 26.58, "magnetic_order": "none", "formation_energy_with_spin_orbit_eV_per_atom": -0.446, "band_gap_with_spin_orbit_eV": 0.0, "states_at_fermi_level_with_spin_orbit_per_eV_per_atom": 0.49, "dimensions_of_bonding": 2, "is_polar": false, "nearest_neighbours_Å": {"Al–Te": 2.7, "Ta–Te": 2.74}, "neighbours": {"Al": "4 Te (2 at 2.70 and 2 at 2.73 Å) and 4 Ta (1 at 2.80, 1 at 2.87 and 2 at 2.88 Å)", "Ta1": "6 Te (2 at 2.79, 2 at 2.84 and 2 at 2.87 Å), 1 Al at 2.88 Å and 5 Ta at 3.45 to 3.77 Å [TaTe₆ trigonal prism]", "Ta2": "6 Te (2 at 2.74, 2 at 2.84 and 2 at 2.97 Å), 1 Al at 2.80 Å and 4 Ta (1 at 2.95 and 3 at 3.45 to 3.69 Å) [TaTe₆ trigonal prism]", "Ta3": "6 Te (2 at 2.81, 2 at 2.83 and 2 at 2.96 Å), 2 Al at 2.87 and 2.88 Å and 3 Ta (1 at 2.95 and 2 at 3.56 Å) [TaTe₆ trigonal prism]", "Te1 and Te3": "1 Al at 2.70 to 2.73 Å and 3 Ta at 2.81 to 2.97 Å", "Te2": "3 Ta (1 at 2.74, 1 at 2.79 and 1 at 2.84 Å)"}, "lowest_mixture_of_other_formulas": [{"formula": "AlTa2Te4", "space_group": "P2_1/c", "share_of_atoms": 0.7, "formation_energy_eV_per_atom": -0.47, "structure_is_by_analogy": true}, {"formula": "TaTe2", "space_group": "C2/m", "share_of_atoms": 0.3, "formation_energy_eV_per_atom": -0.428, "structure_is_from": "the Materials Project"}], "energy_above_that_mixture_meV_per_atom": 7}, "structure": {"cell": {"a": 6.455, "b": 14.096, "c": 11.683}, "sites": [["Al", "4c", 0.0717, 0.25, 0.0744], ["Ta", "4c", 0.1663, 0.25, 0.8336], ["Ta", "4c", 0.1861, 0.25, 0.5359], ["Ta", "4c", 0.4687, 0.25, 0.1859], ["Te", "8d", 0.1494, 0.6225, 0.4959], ["Te", "8d", 0.1521, 0.6165, 0.1811], ["Te", "8d", 0.2057, 0.6205, 0.844]], "relaxed_in": "r²SCAN+rVV10", "before_relaxation": {"source": "a guess, made by putting other elements into another crystal's structure, and relaxing or resizing it with learned potentials", "space_group": "Pnma", "cell": {"a": 6.526, "b": 14.825, "c": 11.758}, "sites": [["Al", "4c", 0.079, 0.25, 0.0768], ["Ta", "4c", 0.1618, 0.25, 0.8363], ["Ta", "4c", 0.1924, 0.25, 0.5345], ["Ta", "4c", 0.4732, 0.25, 0.1865], ["Te", "8d", 0.1418, 0.6289, 0.4956], ["Te", "8d", 0.1599, 0.6234, 0.1844], ["Te", "8d", 0.2012, 0.6264, 0.845]]}}, "notes_on_the_results": {"notes": ["Through its 4 Te, Al shares edges with 6 Ta. Through its 6 Te, Ta1 shares edges with 1 Al and 6 Ta. Through its 6 Te, Ta2 shares a face with 1 Ta, and edges with 2 Al and 4 Ta. Through its 6 Te, Ta3 shares a face with 1 Ta, and edges with 3 Al and 4 Ta.", "The strongest bonds, judged by their lengths, form layers, and the shortest contact between those is Te–Te at 3.95 Å.", "The relaxed crystal is itself among the listed phases, one built by analogy with a form of Ta₃SiTe₆.", "No lower state came from starting with parallel or opposed spins."]}, "run_times": {"relaxation_and_ground_state": ["The learned potential PET-MAD, first guess at the structure, which DFT may not use (40 atoms): 13 s on 4 vCPUs (AMD EPYC).", "r²SCAN+rVV10 single point, 15 runs: from 24 s (40 atoms, 36 k-points, light settings) to 3.6 min (40 atoms, 36 k-points, spin-polarised, light settings) on 16 vCPUs, summing to 21 min.", "r²SCAN+rVV10 relaxation, 2 runs (40 atoms): 63 s (96 k-points, 5 steps) and 1.9 min (40 k-points, 9 steps) on 16 vCPUs.", "r²SCAN+rVV10 single point with band energies (40 atoms, 54 k-points, bands at 69 k-points): 86 s on 16 vCPUs (Intel Xeon).", "r²SCAN+rVV10 single point with density of states (40 atoms, 30 k-points, 240-point k-mesh for the density of states): 43 s on 16 vCPUs (AMD EPYC).", "r²SCAN+rVV10+SOC single point with density of states (40 atoms, 30 k-points, 240-point k-mesh for the density of states): 5.5 min on 16 vCPUs (Intel Xeon).", "Together these used 8.5 vCPU-hours."]}}